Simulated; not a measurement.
{"formula": "CoGaAlO4", "space_group": "P4_122", "property": "phonon spectrum", "method": {"name": "harmonic phonons by finite displacements in r²SCAN+U", "program": "The DFT code for the forces and phonopy 4.13 for the interpolation, with our own scripts for the force constants and sums", "known_error": "In our tests of r²SCAN on magnetic insulators, mostly with a U, the highest optical frequency at Γ, without any longitudinal shift, was typically 1% from the measured one and at worst 35% (17 crystals), and the entropy, which lacks the spins' part, up to 22% too low (4)."}, "notes": ["The force constants are from frozen waves at 6 distinct wavevectors, on a superlattice that is at least 11 Å across.", "The LO–TO splitting is from Born charges and ε∞ found by perturbation theory with PBEsol+U, on the crystal as relaxed in PBEsol+U, with a U of 3.32 eV on Co, so the longitudinal modes and the highest frequency are less sure than the rest.", "The sums over the modes are given whether or not the crystal survives to each temperature, and leave out anharmonicity, thermal expansion and the spins' part.", "An instability between the calculated wavevectors could be missed, as could a weak one to a uniform strain.", "The Debye temperature is that of a Debye spectrum with the same mean frequency, and can lie far from the usual one, which rests on the sound waves.", "The dispersion's lines are in the reciprocal axes of the conventional cell, and run from Γ up to the wave that doubles the primitive cell. A point with * is interpolated, which is least sure for the lowest branches, and can make a real mode imaginary. At ζ = 0 the longitudinal modes have their shift for that direction.", "The remaining notes are on the crystal's structure and ground state.", "In our tests on oxides, the gap in r²SCAN with a U missed measured ones by 0.5 eV on average, and was about as often too wide as too narrow.", "r²SCAN+U can choose the wrong magnetic order, or give one to a crystal that really has none."], "values": {"has_imaginary_modes": false, "highest_frequency_cm-1": 750, "optical_frequencies_at_gamma_cm-1": [136, 141, 144, 145, 161, 161, 189, 194, 199, 199, 199, 200, 201, 201, 211, 213, 213, 235, 235, 252, 256, 291, 291, 305, 330, 335, 335, 338, 345, 358, 358, 361, 372, 372, 381, 382, 387, 405, 410, 413, 425, 433, 433, 433, 443, 466, 466, 474, 485, 485, 490, 491, 491, 493, 508, 508, 521, 521, 562, 567, 571, 575, 575, 580, 580, 584, 593, 597, 599, 604, 618, 618, 627, 628, 628, 673, 673, 733, 737, 737, 747], "frequencies_at_zone_boundary_cm-1": {"Z": [91, 91, 91, 91, 138, 138, 151, 151, 168, 168, 191, 191, 195, 195, 202, 202, 208, 208, 211, 211, 234, 234, 241, 241, 285, 285, 321, 321, 333, 333, 362, 362, 366, 366, 367, 367, 387, 387, 389, 389, 408, 408, 428, 428, 430, 430, 447, 447, 449, 449, 471, 471, 482, 482, 506, 506, 530, 530, 533, 533, 538, 538, 556, 556, 568, 568, 571, 571, 591, 591, 597, 597, 622, 622, 622, 622, 654, 654, 727, 727, 730, 730, 746, 746], "X": [93, 96, 125, 130, 141, 147, 160, 166, 173, 177, 183, 195, 198, 203, 204, 206, 208, 208, 229, 238, 240, 240, 243, 250, 291, 308, 329, 333, 337, 339, 345, 359, 365, 366, 369, 378, 381, 386, 389, 392, 402, 406, 410, 421, 428, 439, 440, 448, 454, 461, 463, 481, 487, 492, 497, 504, 505, 521, 529, 535, 538, 542, 544, 552, 564, 568, 583, 585, 588, 591, 603, 604, 608, 616, 617, 631, 661, 674, 705, 728, 730, 737, 743, 750], "R": [100, 100, 103, 103, 141, 141, 146, 146, 168, 168, 193, 193, 198, 198, 205, 205, 225, 225, 237, 237, 247, 247, 273, 273, 304, 304, 311, 311, 323, 323, 344, 344, 369, 369, 375, 375, 384, 384, 401, 401, 411, 411, 416, 416, 435, 435, 449, 449, 461, 461, 465, 465, 467, 467, 504, 504, 526, 526, 530, 530, 537, 537, 544, 544, 546, 546, 586, 586, 597, 597, 603, 603, 613, 613, 615, 615, 673, 673, 720, 720, 741, 741, 747, 747], "M": [130, 133, 138, 138, 145, 145, 159, 161, 191, 195, 195, 195, 201, 203, 207, 207, 208, 226, 233, 233, 260, 260, 269, 282, 294, 302, 302, 311, 335, 341, 341, 356, 358, 360, 360, 369, 378, 395, 398, 398, 402, 415, 415, 424, 425, 429, 429, 441, 465, 465, 467, 479, 490, 493, 505, 505, 521, 523, 523, 534, 560, 569, 569, 580, 580, 581, 581, 586, 588, 596, 599, 599, 607, 607, 607, 617, 671, 677, 677, 679, 735, 737, 737, 741], "A": [138, 138, 142, 142, 155, 155, 163, 163, 178, 178, 188, 188, 201, 201, 202, 202, 226, 226, 239, 239, 259, 259, 259, 259, 304, 304, 326, 326, 345, 345, 347, 347, 368, 368, 372, 372, 380, 380, 386, 386, 397, 397, 419, 419, 420, 420, 432, 432, 479, 479, 484, 484, 494, 494, 499, 499, 515, 515, 532, 532, 543, 543, 564, 564, 569, 569, 587, 587, 594, 594, 600, 600, 604, 604, 627, 627, 669, 669, 698, 698, 735, 735, 738, 738]}, "dispersion_cm-1": {"(ζ, 0, 0)": {"ζ = 0": [0, 0, 0, 136, 141, 144, 145, 161, 161, 189, 194, 199, 199, 199, 200, 201, 202, 211, 213, 214, 235, 236, 252, 256, 291, 292, 305, 330, 335, 336, 338, 345, 358, 359, 361, 372, 381, 382, 387, 402, 405, 410, 413, 425, 433, 433, 436, 443, 466, 471, 474, 485, 488, 490, 491, 493, 503, 508, 521, 521, 552, 562, 567, 571, 575, 575, 580, 584, 593, 597, 599, 604, 612, 618, 627, 628, 628, 668, 673, 732, 733, 737, 743, 747], "ζ = 1/4*": [47, 69, 111, 131, 139, 148, 152, 165, 165, 181, 185, 194, 197, 199, 202, 202, 209, 210, 223, 223, 234, 235, 248, 260, 295, 304, 315, 329, 334, 338, 342, 353, 358, 362, 372, 375, 384, 385, 394, 394, 401, 401, 415, 418, 432, 437, 441, 445, 458, 461, 475, 478, 486, 488, 499, 504, 508, 514, 521, 524, 548, 549, 559, 563, 568, 570, 573, 585, 591, 596, 596, 603, 615, 619, 624, 630, 648, 671, 688, 731, 733, 734, 745, 748], "ζ = 1/2": [93, 96, 125, 130, 141, 147, 160, 166, 173, 177, 183, 195, 198, 203, 204, 206, 208, 208, 229, 238, 240, 240, 243, 250, 291, 308, 329, 333, 337, 339, 345, 359, 365, 366, 369, 378, 381, 386, 389, 392, 402, 406, 410, 421, 428, 439, 440, 448, 454, 461, 463, 481, 487, 492, 497, 504, 505, 521, 529, 535, 538, 542, 544, 552, 564, 568, 583, 585, 588, 591, 603, 604, 608, 616, 617, 631, 661, 674, 705, 728, 730, 737, 743, 750]}, "(ζ, ζ, 0)": {"ζ = 0": [0, 0, 0, 136, 141, 144, 145, 161, 161, 189, 194, 199, 199, 199, 200, 201, 202, 211, 213, 214, 235, 236, 252, 256, 291, 292, 305, 330, 335, 336, 338, 345, 358, 359, 361, 372, 381, 382, 387, 402, 405, 410, 413, 425, 433, 433, 436, 443, 466, 471, 474, 485, 488, 490, 491, 493, 503, 508, 521, 521, 552, 562, 567, 571, 575, 575, 580, 584, 593, 597, 599, 604, 612, 618, 627, 628, 628, 668, 673, 732, 733, 737, 743, 747], "ζ = 1/4*": [90, 91, 139, 140, 146, 148, 150, 163, 174, 176, 187, 193, 193, 195, 200, 208, 211, 216, 222, 232, 233, 233, 258, 266, 301, 303, 316, 321, 329, 346, 351, 351, 361, 367, 372, 375, 378, 382, 393, 399, 403, 405, 417, 420, 430, 436, 438, 445, 459, 461, 469, 471, 478, 498, 501, 507, 516, 519, 528, 532, 536, 555, 556, 562, 566, 571, 580, 584, 586, 591, 598, 601, 615, 623, 624, 626, 656, 680, 684, 719, 731, 737, 739, 746], "ζ = 1/2": [130, 133, 138, 138, 145, 145, 159, 161, 191, 195, 195, 195, 201, 203, 207, 207, 208, 226, 233, 233, 260, 260, 269, 282, 294, 302, 302, 311, 335, 341, 341, 356, 358, 360, 360, 369, 378, 395, 398, 398, 402, 415, 415, 424, 425, 429, 429, 441, 465, 465, 467, 479, 490, 493, 505, 505, 521, 523, 523, 534, 560, 569, 569, 580, 580, 581, 581, 586, 588, 596, 599, 599, 607, 607, 607, 617, 671, 677, 677, 679, 735, 737, 737, 741]}, "(0, 0, ζ)": {"ζ = 0": [0, 0, 0, 136, 141, 145, 145, 161, 161, 189, 194, 199, 199, 199, 200, 201, 201, 212, 213, 213, 235, 235, 252, 256, 291, 291, 317, 331, 335, 335, 338, 345, 358, 358, 361, 372, 372, 381, 382, 389, 410, 413, 422, 425, 433, 433, 433, 443, 466, 466, 485, 485, 486, 491, 491, 493, 508, 508, 521, 521, 553, 562, 567, 571, 575, 575, 580, 580, 588, 593, 599, 604, 618, 618, 627, 628, 628, 673, 673, 733, 734, 737, 737, 747], "ζ = 1/4*": [49, 49, 73, 121, 124, 146, 156, 157, 162, 189, 194, 196, 197, 198, 200, 200, 205, 207, 212, 213, 228, 237, 248, 250, 276, 304, 311, 327, 330, 334, 348, 357, 358, 363, 375, 376, 376, 378, 386, 391, 401, 413, 421, 425, 434, 436, 437, 452, 456, 460, 466, 484, 489, 490, 494, 500, 510, 511, 528, 541, 551, 553, 558, 563, 566, 572, 573, 579, 586, 591, 605, 609, 612, 613, 626, 628, 639, 662, 703, 731, 732, 734, 743, 747], "ζ = 1/2": [91, 91, 91, 91, 138, 138, 151, 151, 168, 168, 191, 191, 195, 195, 202, 202, 208, 208, 211, 211, 234, 234, 241, 241, 285, 285, 321, 321, 333, 333, 362, 362, 366, 366, 367, 367, 387, 387, 389, 389, 408, 408, 428, 428, 430, 430, 447, 447, 449, 449, 471, 471, 482, 482, 506, 506, 530, 530, 533, 533, 538, 538, 556, 556, 568, 568, 571, 571, 591, 591, 597, 597, 622, 622, 622, 622, 654, 654, 727, 727, 730, 730, 746, 746]}}, "density_of_states": {"bin_width_cm-1": 40, "percent_of_modes": [0, 1, 2, 6, 8, 8, 4, 4, 6, 9, 8, 7, 6, 8, 8, 7, 2, 1, 6]}, "mean_frequency_cm-1": 411, "mean_frequency_by_element_cm-1": {"Co": 223, "Ga": 241, "Al": 420, "O": 497}, "debye_temperature_of_the_mean_frequency_K": 788, "widest_gap_cm-1": 0, "zero_point_energy_meV_per_atom": 76.4, "vibrational_free_energy_meV_per_atom": {"50 K": 76, "100 K": 76, "200 K": 70, "298 K": 58, "600 K": -14, "1000 K": -162}, "vibrational_entropy_J_per_K_mol_atoms": {"50 K": 0.4, "100 K": 2.5, "200 K": 8.8, "298 K": 15.0, "600 K": 29.4, "1000 K": 41.5}, "isochoric_heat_capacity_J_per_K_mol_atoms": {"50 K": 1.3, "100 K": 5.3, "200 K": 13.2, "298 K": 17.9, "600 K": 22.7, "1000 K": 24.1}, "isochoric_specific_heat_at_298_K_J_per_g_K": 0.569, "mean_on_site_force_constant_N_per_m": {"Co": 212, "Ga": 295, "Al": 314, "O": 253}, "rms_displacement_along_one_axis_at_298_K_Å": {"Co": 0.065, "Ga": 0.06, "Al": 0.06, "O": 0.065}, "rms_displacement_along_one_axis_at_0_K_Å": {"Co": 0.039, "Ga": 0.035, "Al": 0.042, "O": 0.05}, "rms_displacement_by_axis_at_298_K_Å": {"Co": {"c": 0.065, "perpendicular to c": 0.065}, "Ga": {"c": 0.061, "perpendicular to c": 0.06}, "Al": {"c": 0.06, "perpendicular to c": 0.06}, "O": {"c": 0.065, "perpendicular to c": 0.065}}}, "structure": {"cell": {"a": 5.824, "c": 8.22}, "sites": [["Co", "4c", 0.2498, 0.2498, 0.375], ["Ga", "4a", 0, 0.2556, 0], ["Al", "4b", 0.5, 0.2558, 0], ["O", "8d", 0.0319, 0.258, 0.7589], ["O", "8d", 0.2582, 0.4778, 0.9826]], "relaxed_in": "r²SCAN+U (U = 2.3 eV on Co)", "starting_structure": "a calculated one from the Open Quantum Materials Database"}, "ground_state": {"method": "r²SCAN+U", "program": "dft", "energy_above_hull_meV_per_atom": 4, "magnetic_order": "antiferromagnetic"}, "notes_on_the_results": {"notes": ["The optical frequencies at Γ are without the shift of the longitudinal modes, which takes none above the highest.", "The zone's boundary is listed only where a wave doubles the cell. The softest mode there has 36% of its kinetic energy on Ga, 31% on Co and 24% on O, and moves the atoms mostly perpendicular to c.", "The spectrum has no gap wider than 6 cm⁻¹.", "The forces are those of its calculated antiferromagnetic order at 0 K."]}, "run_times": {"this_property": ["r²SCAN+U single point, 101 runs (spin-polarised): from 19 s (28 atoms, 64 k-points) to 1.9 min (56 atoms, 32 k-points) on 16 vCPUs, summing to 96 min.", "PBEsol+U single point, 2 runs (28 atoms, 36 k-points, spin-polarised): 17 to 22 s each on 4 vCPUs (AMD EPYC).", "PBEsol+U single point (28 atoms, 150 k-points, spin-polarised): 17 s on 16 vCPUs (AMD EPYC).", "PBEsol+U search for the lowest filling of the orbitals (28 atoms, 8 k-points, spin-polarised, light settings): 33 s on 4 vCPUs (AMD EPYC).", "PBEsol+U relaxation (28 atoms, 36 k-points, spin-polarised, 4 steps): 11 s on 16 vCPUs (AMD EPYC).", "PBEsol+U single point with band energies, 3 runs (28 atoms, 150 k-points, spin-polarised): from 31 s (bands at 92 k-points) to 43 s (bands at 30 k-points) on 16 vCPUs, summing to 1.9 min.", "PBEsol+U DFPT permittivity and Born charges with their ground state (28 atoms, 64 k-points, further k-points of its own for the field's response, spin-polarised): 64 s on 16 vCPUs (AMD EPYC).", "phonopy, phonon spectrum and thermal properties from given force constants (28 atoms): 10 s on 4 vCPUs (Intel Xeon).", "phonopy, phonon density of states from given force constants (28 atoms): 3 s on 4 vCPUs (Intel Xeon).", "phonopy, phonon dispersion from given force constants (28 atoms): 2 s on 4 vCPUs (Intel Xeon).", "Together these used 27 vCPU-hours."]}}